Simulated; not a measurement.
{"property": "migration barrier of a dopant or an impurity", "host": "GeO2", "host_structure": "α-quartz", "guest": "Br", "defect": "interstitial Br", "charge": 1, "unpaired_electrons": 0, "choice_of_charge": "A rough first look in r²SCAN tried the charges +1 and −1. This one was taken as the lowest of those over part of the gap. It needn't be the stable one at a given Fermi level.", "definition": "The highest point of the lowest path that was found on which the guest can travel without end in at least one direction, counted from the defect's lowest form (a form is a relaxed local minimum), at a fixed charge and spin. As for diffusion in equilibrium, the path needn't pass through that form, though a guest that starts there has to get out of it first. The guest may take a host atom's site while that atom stays beside it (within 3.3 Å for the lowest form, unless the path has a lower one, and about 4.7 Å on the way, or 0.3 Å more in the larger cell). It leaves out the energy to form the defect, and any trapping at others.", "method": "Plane-wave PAW DFT in our DFT code, on the host's r²SCAN lattice, with the supercell fixed and all atoms free. Forms were relaxed from many starts and joined by climbing-image elastic bands, in r²SCAN at 420 eV, in 72 sites with one mean-value k-point. The search then went on from its low forms and hops in 243 sites with the Γ point. In all it took 116 relaxations and 81 bands in r²SCAN. r²SCAN's barrier is from single points on the deciding structures, at 520 eV with one mean-value k-point. HSE06's adds to each of those the change from r²SCAN to HSE06 in the 72-site cell, where both relaxed the forms and the bands. HSE06 had no search of its own. The barrier has no spin polarisation. Single points at 420 eV, with the searches' k-points, then tested the lowest form and the highest saddle against r²SCAN's triplet and, if that lay under 2.5 eV above, against a start with opposite spins. Warnings about magnetism can come from those. A charged cell has a uniform background, and no correction, which would nearly cancel in a barrier. There is no zero-point, thermal, spin–orbit or added dispersion term.", "known_errors": "Against measured barriers of interstitials, r²SCAN missed 13 in covalent semiconductors, mostly silicon, by 0.11 eV on average (at worst 0.75 too low); 5 of H, Li and He in TiO₂, SnO₂ and In₂O₃ by 0.42 eV on average (at worst 1.15 too low); and 10 loosely measured ones, most in nitrides, by 0.43 eV on average (at worst 1.15 too low). HSE06 did about as well. None was of a halogen or in HfO₂, ZrO₂ or Al₂O₃, and a measured barrier can include trapping or be along a harder direction. The search can miss a lower form or path. A second one, with other random starts and twice the effort, moved 3 of 97 barriers by over 0.1 eV. VASP, on the same structures, came within 0.02 eV of 18 r²SCAN barriers of closed-shell defects in hosts with a gap, on average, and 0.11 at worst.", "migration_barrier_eV": {"r2SCAN": 1.0, "HSE06": 1.0}, "r2SCAN_barrier_is_for_travel": "along [0 0 1]", "directions": {"about": "These are r²SCAN's as relaxed, and those by extent count from form A. Directions and planes are in the conventional cell, and stand for their equivalents, which together may span more dimensions than one path does. All but the lowest had a lighter search, and so are upper bounds.", "r2SCAN_barriers_by_extent_of_travel_eV": {"along [0 0 1]": 1.0, "in all three dimensions": 1.57}}, "path": {"about": "Structures and energies here are r²SCAN's as relaxed, before the final single points, and energies count from form A. A letter stands for all of a form's copies by symmetry, and a hop may be taken either way. Up to five of the lowest forms are listed, with those on the path. Other atoms than those named may lie well off their sites.", "forms": {"A": {"r2SCAN_energy_eV": 0.0, "is": "Br between the sites. Nearest to the guest are 2 O at 2.04 Å."}, "B": {"r2SCAN_energy_eV": 0.4, "is": "Br between the sites. Nearest to the guest are 2 O at 1.99 Å."}, "C": {"r2SCAN_energy_eV": 0.47, "is": "Br between the sites. Nearest to the guest are 1 O at 1.80 Å."}, "D": {"r2SCAN_energy_eV": 0.48, "is": "Br between the sites. Nearest to the guest are 1 O at 1.85 Å."}, "E": {"r2SCAN_energy_eV": 0.51, "is": "Br between the sites. Nearest to the guest are 1 O at 1.93 Å and 1 O at 2.18 Å."}}, "hops": [{"hop": 1, "between": ["A", "A"], "largest_moves": "Br by 2.1 Å", "r2SCAN_energies_along_it_eV": [0.0, 0.16, 1.0, 0.57, 0.57, 0.17, 0.0], "is_the_highest": true}], "a_sequence_of_hops_that_repeats": [1], "at_the_highest_saddle": "Nearest to the guest are 1 O at 1.95 Å and 1 O at 2.38 Å."}, "r2SCAN_as_relaxed_by_sites_in_the_supercell_eV": {"72": 0.99, "243": 1.0, "72, for the larger cell's form and saddle": 0.99}, "structures": {"about": "The cells are the host's r²SCAN ones. The atoms are those within 4.5 Å of the guest, in Å from it, as r²SCAN relaxed them. The saddle needn't lie beside the lowest form.", "space_group": "P3_121 (152)", "conventional_cell_ang": [[4.986, 0.0, 0.0], [-2.493, 4.318, 0.0], [0.0, 0.0, 5.677]], "supercell_ang": [[-7.48, 12.955, 0.0], [-7.48, -12.955, 0.0], [0.0, 8.637, 17.032]], "lowest_form": ["Br 0.00 0.00 0.00", "O 1.79 0.92 0.36", "O -1.69 -1.09 -0.36", "O 1.71 -1.80 1.46", "O 0.70 -2.39 -1.46", "Ge 1.79 2.10 -1.06", "Ge -2.71 -0.50 1.06", "O 0.90 1.46 -2.42", "O -1.72 -0.05 2.42", "Ge 2.77 -0.52 0.96", "Ge -0.94 -2.66 -0.96", "O -1.03 2.55 1.48", "O -1.69 2.17 -1.48", "Ge -0.94 1.47 2.86", "Ge -0.81 1.55 -2.86", "O 0.72 1.19 3.31", "O -1.39 -0.03 -3.31", "O 1.07 3.51 -0.37", "O -3.58 0.82 0.37", "O 3.63 -0.89 -0.49", "O -1.04 -3.59 0.49", "Ge 0.01 3.86 0.99", "Ge -3.35 1.92 -0.99", "O 3.67 -0.06 2.35", "O -1.78 -3.21 -2.35", "O 3.43 2.27 -1.53", "Ge 1.63 -2.91 -2.86", "O -3.69 -1.84 1.53", "Ge 1.70 -2.87 2.86"], "highest_saddle": ["Br 0.00 0.00 0.00", "O 1.16 1.31 0.85", "O -0.12 -2.16 -0.98", "O -2.41 -0.93 -0.02", "Ge 2.18 -0.15 1.59", "O 1.15 -1.45 2.10", "O 0.35 2.00 -1.94", "Ge 1.24 2.59 -0.56", "Ge -1.75 -2.51 -0.42", "O 3.13 -0.50 0.18", "O -1.95 0.19 2.69", "Ge -1.37 1.92 -2.35", "O -1.89 0.32 -2.81", "O -2.21 2.45 -0.92", "Ge -3.11 -0.25 1.45", "Ge 0.98 -2.58 -2.30", "O -1.46 2.82 1.90", "O -1.69 -3.36 1.08", "O 0.85 -1.39 -3.57", "Ge -1.39 1.74 3.29", "O 2.91 0.31 -2.74", "O 0.60 3.99 0.19", "O 2.90 2.65 -0.99", "O 2.59 -2.71 -1.68", "O 0.26 1.54 3.82", "Ge 3.58 -2.11 -0.37", "O 3.04 0.34 2.98", "O -4.03 1.13 0.94", "O -2.51 -3.16 -1.82", "Ge 1.15 -2.57 3.45", "Ge -3.88 2.21 -0.43"]}, "warnings_in_any_run_including_those_set_aside": {"cutoff_below_recommended": "The cutoff of 420 eV is below the recommended 500 eV.", "neb_end_point": "The last end point is at least 0.892 eV higher than another geometry on the same side of the energy maximum, so the barrier from this end point is underestimated.", "lost_moment": "An atom or the cell lost its initial magnetic moment."}, "run_times": ["a first look at one charge, with several r²SCAN relaxations side by side, in our DFT code (73 atoms): 121 s on 16 vCPUs (AMD EPYC).", "a stretch of the search, which is many r²SCAN relaxations and elastic bands, in our DFT code, 2 runs (73 to 244 atoms): 2,745 to 5,248 s each on 16 vCPUs (AMD EPYC).", "r²SCAN single point, in our DFT code, 2 runs (73 atoms): 18 to 37 s each on 16 vCPUs (AMD EPYC).", "r²SCAN single point, at the higher cutoff and on the finer mesh, in our DFT code, 3 runs (244 atoms): 69 to 80 s each on 16 vCPUs (AMD EPYC).", "relaxations in r²SCAN and then in HSE06, in our DFT code (73 atoms): 61 s on 16 vCPUs (AMD EPYC).", "elastic bands in r²SCAN and then in HSE06, with their ends' relaxations, in our DFT code, 2 runs (73 atoms): 314 to 357 s each on 16 vCPUs (AMD EPYC).", "HSE06 single point, in our DFT code (73 atoms): 53 s on 16 vCPUs (AMD EPYC).", "r²SCAN single points that test a closed shell against spin-polarised states, in our DFT code (244 atoms): 293 s on 16 vCPUs (AMD EPYC).", "r²SCAN and HSE06 single points that test a closed shell against spin-polarised states, in our DFT code, 2 runs (73 atoms): 182 to 186 s each on 16 vCPUs (AMD EPYC)."]}